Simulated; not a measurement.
{"formula": "C6H5IO", "space_group": "P2_12_12_1", "property": "relaxed structure and formation energy", "method": {"name": "r²SCAN+rVV10", "program": "dft", "known_error": "On molecular and organic crystals with hydrogen in our tests, none with a Hubbard U, it put 14 formation energies 0.1 eV per atom below their measured enthalpies, and made volumes 5% too small, on average. Its competing phases and elements may have used any of our builds. Put on one zero, their energies agreed within 0.13 meV per atom in nine of ten, but about one magnetic run in fifty ended in another state."}, "notes": ["The values with spin–orbit coupling rest on a further run, with no atom moved. All the others leave it out.", "The hull is built from a list of measured and predicted phases of these elements, in the same method. Most of those were relaxed by a learned potential and then loosely by DFT, which in a few left the potential's cell as it was.", "The formation energy leaves out zero-point energy, which matters with so much hydrogen.", "The cohesive energy is relative to free atoms, and not to free molecules.", "An organic compound can lie far above the hull and still keep, since its bonds change only over high barriers.", "The groups are judged by their atoms' distances, and leave out bonds to metals.", "A label such as C1 counts that element's sites, in the structure's order.", "The formation energy is relative to graphite, H₂ molecules, O₂ molecules and solid I₂.", "In a crystal of molecules, the gap in r²SCAN+rVV10 was typically 35 to 45% narrower than by G₀W₀ in our tests."], "values": {"formation_energy_eV_per_atom": -0.116, "energy_above_hull_meV_per_atom": 210, "cohesive_energy_eV_per_atom": 4.9, "band_gap_eV": 3.72, "gap_is_direct": false, "least_direct_gap_eV": 3.81, "density_g_per_cm3": 2.34, "volume_Å3_per_atom": 12.02, "magnetic_order": "none", "formation_energy_with_spin_orbit_eV_per_atom": -0.114, "band_gap_with_spin_orbit_eV": 3.67, "least_direct_gap_with_spin_orbit_eV": 3.76, "covalent_groups_of_non_metals_per_formula_unit": {"C6H5IO": 1}, "dimensions_of_bonding": 0, "is_polar": false, "nearest_neighbours_Å": {"H–O": 0.99, "C–H": 1.08, "C–O": 1.37, "C–C": 1.39, "C–I": 2.1}, "neighbours": {"C1, C3, C5 and C6": "1 H at 1.08 Å and 2 C at 1.39 to 1.40 Å (C–C–C 118 to 121°)", "C2": "1 O at 1.37 Å and 2 C at 1.39 and 1.40 Å", "C4": "2 C at 1.39 Å (122° apart) and 1 I at 2.10 Å", "H1, H3, H4 and H5": "1 C at 1.08 Å", "H2": "1 O at 0.99 Å, facing 1 O at 1.69 Å (O–H···O 168°)", "O": "1 H at 0.99 Å and 1 C at 1.37 Å", "I": "1 C at 2.10 Å"}, "lowest_mixture_of_other_formulas": [{"formula": "C", "share_of_atoms": 0.41}, {"formula": "(H3O)I·2H2O", "space_group": "Cc", "share_of_atoms": 0.282, "formation_energy_eV_per_atom": -0.923, "structure_is_by_analogy": true}, {"formula": "CH4", "space_group": "I-43m", "share_of_atoms": 0.256, "formation_energy_eV_per_atom": -0.258, "structure_is_from": "the Materials Project"}, {"formula": "I2", "share_of_atoms": 0.051}], "energy_above_that_mixture_meV_per_atom": 210}, "measured": ["Measured at 208 K: a = 4.629 Å, b = 9.534 Å and c = 14.913 Å (Merz, Crystal Growth & Design, 2006; COD 4508672). The relaxed volume is 5.0% smaller. In the measured cell, the relaxed fractional coordinates put every atom but H within 0.15 Å of its measured place, and every H within 0.27 Å. A measured place of H is often rough, above all where it was found with X-rays, which hardly see H and put it too near the atom that it is bonded to.", "Measured: volume 12.66 Å³/atom (208 K, diffraction)."], "structure": {"cell": {"a": 4.567, "b": 9.433, "c": 14.515}, "sites": [["C", "4a", 0.015, 0.3122, 0.1563], ["C", "4a", 0.0855, 0.5587, 0.0537], ["C", "4a", 0.0974, 0.0608, 0.3693], ["C", "4a", 0.1276, 0.9364, 0.319], ["C", "4a", 0.2007, 0.3144, 0.0804], ["C", "4a", 0.238, 0.4369, 0.0289], ["H", "4a", 0.013, 0.7161, 0.3039], ["H", "4a", 0.0483, 0.24, 0.4944], ["H", "4a", 0.1188, 0.5605, 0.4693], ["H", "4a", 0.2099, 0.1574, 0.3497], ["H", "4a", 0.1819, 0.781, 0.5612], ["O", "4a", 0.1236, 0.6769, 0.0001], ["I", "4a", 0.1263, 0.0645, 0.6966]], "relaxed_in": "r²SCAN+rVV10", "before_relaxation": {"source": "a measured one from the Crystallography Open Database", "space_group": "P2_12_12_1", "cell": {"a": 4.629, "b": 9.534, "c": 14.913}, "sites": [["C", "4a", 0.0135, 0.3194, 0.1565], ["C", "4a", 0.0619, 0.5585, 0.0546], ["C", "4a", 0.1096, 0.0606, 0.3693], ["C", "4a", 0.1291, 0.9395, 0.3191], ["C", "4a", 0.1862, 0.3207, 0.0811], ["C", "4a", 0.2132, 0.4396, 0.0301], ["H", "4a", 0.0062, 0.7372, 0.3093], ["H", "4a", 0.051, 0.223, 0.502], ["H", "4a", 0.1672, 0.5598, 0.4792], ["H", "4a", 0.2097, 0.1422, 0.3523], ["H", "4a", 0.2133, 0.7609, 0.5645], ["O", "4a", 0.0917, 0.6756, 0.001], ["I", "4a", 0.1341, 0.0617, 0.6983]]}}, "notes_on_the_results": {"notes": ["DFT reaches this structure both by itself and after a learned potential has taken the relaxation's first steps. No distortion of lower symmetry was looked for, except any that an order of spins or orbitals brings, so the crystal may be unstable against one.", "Its volume ends 5% smaller than in the measured structure from which it began. The calculation leaves out thermal and zero-point expansion.", "The strongest bonds, judged by their lengths, form separate C₆H₅OI groups, and the shortest contact between those is H–O at 1.69 Å. Between atoms other than H it is O–O at 2.67 Å.", "Learned potentials relaxed some other structures of this formula and put them higher, and DFT didn't calculate them. The nearest is in space group P2_1/c, and is estimated to lie about 180 meV per atom higher.", "The relaxed crystal is itself among the listed phases, and the Materials Project or the COD lists a sample in its space group.", "No moments survive from a start with parallel spins.", "The band gap is indirect, from the zone-boundary point k = (0.5, 0.5, 0) to a point near k = (0, 0.39, 0). The least direct gap lies at a point near k = (0.45, 0, 0). Here k is in the reciprocal axes of the conventional cell."]}, "run_times": {"relaxation_and_ground_state": ["The learned potential PET-MAD, first guess at the structure, which DFT may not use (52 atoms): 28 s on 4 vCPUs (AMD EPYC).", "r²SCAN+rVV10 single point, 2 runs (52 atoms, 16 k-points, spin-polarised): 11 to 45 s each on 16 vCPUs (AMD EPYC).", "r²SCAN+rVV10 single point (52 atoms, 12 k-points): 16 s on 4 vCPUs (AMD EPYC).", "r²SCAN+rVV10 relaxation, 3 runs (52 atoms): from 16 s (12 k-points, 9 steps) to 54 s (16 k-points, 12 steps) on 16 vCPUs, summing to 88 s.", "r²SCAN+rVV10 single point with band energies, 3 runs (52 atoms, 16 k-points): from 13 s (bands at 14 k-points) to 27 s (bands at 47 k-points) on 16 vCPUs (AMD EPYC), summing to 62 s.", "r²SCAN+rVV10+SOC single point with band energies (52 atoms, 12 k-points, bands at 13 k-points): 59 s on 16 vCPUs (Intel Xeon).", "Together these used 74 vCPU-minutes."]}}